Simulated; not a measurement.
{"formula": "V2O5", "space_group": "Pmmn", "property": "point defect", "of": {"defect": "C on O's site", "site": ["O", "4e", 0.25, 0.5687, 0.9962]}, "method": {"name": "r²SCAN+rVV10 supercell at one k-point, searched from several starting structures in PBEsol, relaxed in VASP, given its energies by single points in our DFT code, corrected for its size, and set against HSE06's band edges, with VASP's changes of energy in a larger supercell of 224 atoms", "program": "VASP 6.6.1 for the supercells' structures, with our DFT code for their energies, our DFT code for the band edges and the permittivity, and pydefect 0.10.1 for the correction", "known_error": "Twenty-four acceptors' levels were 0.26 eV from measured ones on average, and mostly too deep; formation energies were 0.5 eV off for Schottky and Frenkel pairs, nearly all in halides, and a like calculation of neutral oxygen vacancies was 0.8 eV off; those tests had no larger supercell, with which 21 acceptors' error fell from 0.22 to 0.16 eV. All those tests but the oxygen vacancies' had VASP's energies for the supercells, and not our DFT code's. The cells weren't relaxed again in our DFT code, which would usually change the energies only slightly."}, "notes": ["The remaining notes are on the crystal's structure and ground state.", "A real form can lie above another if it is made at high pressure or temperature. DFT can also misrank two forms, as r²SCAN puts rutile above anatase, and hcp Co above bcc.", "In our tests on thirteen oxides of pentavalent V, the gap in r²SCAN was from 13% narrower than the measured one to 30% wider, and more often wider."], "caution": "Some of these results are doubtful; see the notes after them.", "values": {"host_band_gap_eV": 3.26, "stable_charges": null, "transition_levels": [{"charges": "+4/+2", "above_valence_band_eV": 2.4, "below_conduction_band_eV": 0.86}, {"charges": "+2/+1", "above_valence_band_eV": null, "below_conduction_band_eV": null}, {"charges": "+1/0", "above_valence_band_eV": null, "below_conduction_band_eV": null}], "formation_energy_with_fermi_level_at_valence_band_top_eV": {"+4": -3.67, "+2": 1.14, "+1": null, "0": null}, "formation_energy_with_fermi_level_in_mid_gap_eV": null, "growth_for_these_energies": {"favours_the_defect": "most", "chemical_potentials_from_elements_at_0_K_eV": {"C": -1.95, "O": -1.1}, "in_equilibrium_with": ["solid V₃O₇ from the Materials Project", "solid CO₂ from the Materials Project"]}, "unpaired_electrons": {"+4": 0, "+2": 0, "+1": 1}}, "structure": {"origin_choice": 2, "cell": {"a": 3.535, "b": 11.564, "c": 4.222}, "sites": [["V", "4e", 0.25, 0.1018, 0.1118], ["O", "2a", 0.25, 0.25, 1.0064], ["O", "4e", 0.25, 0.1032, 0.4852], ["O", "4e", 0.25, 0.5687, 0.9962]], "relaxed_in": "r²SCAN+rVV10", "starting_structure": "a calculated one from the Materials Project"}, "ground_state": {"method": "r²SCAN+rVV10", "program": "our DFT code", "energy_above_hull_meV_per_atom": 13, "magnetic_order": "none"}, "notes_on_the_results": {"notes": ["Charges from +4 to −2 were calculated, in a supercell of 112 atoms whose images lie 11.0 Å apart. There, at one mean-value k-point, away from Γ, VASP relaxed 135 defect structures with PBEsol, and then, with r²SCAN+rVV10, the best at each charge that the defect held. A relaxation stops, often at its first step in the second functional, once it is predicted to gain under 4 meV more in the first or 8 meV in the second, and that gain is counted. One that runs out of steps may have up to 50 meV left. The size correction (after Kumagai and Oba) uses a static permittivity of 5 to 27 by axis. Each of three sites of O had its own search through the charges. The numbers here are for the site O3, on which the defect costs least in PBEsol at a charge of −2.", "Aligned by the mean electrostatic potential, HSE06's valence-band top lies 0.66 eV below r²SCAN+rVV10's, and its conduction-band bottom 0.59 eV above r²SCAN+rVV10's, whose gap is 2.01 eV with the supercell's settings. Unless it is said below, a deep level stays put while those edges move, so its depth changes by that edge's shift.", "The formation energies and levels are from single points in our DFT code with r²SCAN+rVV10, at the same k-point, on the structures that VASP relaxed: the perfect cell's and the defect's at charges of +4, +2, +1, 0, −1 and −2, and also as the trapped electron distorts it. The elements' energies are our DFT code's too, as the chemical potentials are. The structures, the spins, the orbitals that decide which states count, the band masses, the changes in the larger supercell and the relaxation that follows a capture are VASP's. So are r²SCAN's own gap and band edges above. Any other structure's energy is VASP's, plus the two codes' difference at the nearest of those charges.", "With r²SCAN+rVV10, VASP also relaxed the states that are stable or nearly so in a larger supercell, of 224 atoms whose images lie 14.3 Å apart, and corrected them likewise. That changed their energies by +0.21 eV at +4, +0.01 eV at +2 and +0.07 eV at 0. The results include those changes, while the structures, the relaxation that follows a capture and the energy of any state that wasn't run there are the first cell's. Counting from the valence-band top, the first cell alone gave (+4/+2) unsettled at 2.50 eV; (+2/+1) at 2.74 eV; (+1/0) not settled. Not all of that is settled. A still larger cell might move the formation energy by up to as much again, either way.", "Not every state passed its checks in the larger supercell: at a charge of +1, not every run there finished and came to rest (in the form with the electron trapped). So that cell gives no settled energy at a charge of +1. Any figure for a trapped electron that failed has the first cell's binding, and is only rough. That leaves the list of stable charges and the levels (+2/+1) and (+1/0) unsettled.", "The structure changes from the first supercell to the larger, by about 0.3 Å at a charge of +4. So the energy at such a charge is that of the new form, while any structure that is described for it is the first cell's, which a larger crystal may not have.", "At so high a charge as +4, a cell of twice the volume isn't known to be more accurate than the first, so what rests on its change there is less sure.", "The level (+4/+2) is where those two charges cross, but the charge +3 may be stable between them, since its electron might trap itself in so polar a crystal, and no distortion that would trap it was calculated. The charge of +2 may not be stable at all, since the state at a charge of +3 may lie lower. At the level (+2/+1) the electron is localised on and around one V (one with 6 O neighbours). Its energy is taken from the orbital that it fills, in the distorted cell with that orbital empty, since r²SCAN would spread it out, and moves with the conduction-band bottom from r²SCAN to HSE06. The level (+1/0) isn't given: a further electron may well be held like the one before it, but this method can't show how deeply. It isn't known whether the defect can turn negative.", "At a charge of +2, it has 1 O at 1.20 Å and 1 V at 2.07 Å, where O had 3 V at 1.87 to 2.03 Å (of which 2 V are now 2.14 to 2.91 Å away), and lies 1.0 Å off the site, and one V atom has moved 1.0 Å off its site. At a charge of +4, it has 2 O at 1.25 to 1.31 Å and 1 V at 2.01 Å, where O had 3 V at 1.87 to 2.03 Å (of which 2 V are now 2.41 to 2.70 Å away), and lies 0.7 Å off the site, and 2 O atoms have moved 2.4 to 2.6 Å towards the defect's site. At a charge of +1 the defect has the localised electron. 50% of its orbital is on one V, with 27% in all on two more V nearby. The first V's 6 bonds to O, of 1.59 to 2.66 Å, lengthen by between 0.00 and 0.09 Å.", "At a charge of 0 it or the atoms near it can rearrange, but the best such structure that was found seems to miss being stable by 0.42 eV (which isn't settled) where it comes nearest: it has 1 O at 1.28 Å and 3 V at 2.04 to 2.16 Å, where O had 3 V at 1.87 to 2.03 Å, and lies 0.4 Å off the site, and one O atom has moved 1.3 Å towards the defect's site.", "The following capture's numbers are only for information, and aren't settled, since the energy of one of its two charges isn't. At a charge of +1 the defect can capture a hole from the valence-band top, which frees 2.74 eV. The atoms then move, by 1.6 amu^½ Å in mass-weighted distance, and give 0.39 eV to phonons, so the emission peaks at 2.35 eV. Of that relaxation, 0.19 eV is the correction for the cell's size, mostly for the ions' polarisation beyond it. The motion and its forces are only those within the cell. By the forces that set off that motion, the phonons' mean energy is 82 meV, and so the Huang–Rhys factor is 4.8. That makes the band 0.42 eV wide at half its height in the cold, and 0.44 eV at 300 K. The two states' parabolas cross 3.5 eV up, which is the classical barrier to capture without light. Any error in HSE06's gap passes into these energies. Stiff modes rule the phonons' mean energy, so the Huang–Rhys factor is a lower bound. The hole is taken from its band's edge, though by this method it first traps itself in this crystal, by 0.38 eV, which would lower the zero-phonon line by as much. In our tests in GaN, this method's emission peaks were 0.15 to 0.9 eV too low.", "Not every starting structure settled in the search for a distortion that traps an electron at a charge of +2, so a lower state at a charge of +1 may have been missed.", "The levels on the other sites are only for information, and are from r²SCAN+rVV10's energies in the first supercell, counted from HSE06's valence-band top. On O2 it costs 1.25 eV less in mid-gap, and has (+4/+3) at 2.41 eV; (+3/+2) not settled; (+2/+1) not settled; (+1/0) not settled. On O1 it costs 0.05 eV less in mid-gap, and has (+4/+3) at 1.67 eV; (+3/+2) not settled; (+2/+1) not settled; (+1/0) not settled, though that isn't settled. On O1 the levels aren't settled, since the perfect crystal itself may gain by the distortion that the defect sets off. So a lower state on another site may have been missed.", "These further numbers aren't settled. By r²SCAN+rVV10's own states, at +4, +2, +1, 0, −1 and −2, without the trapped one, the metastable (+1/0) lies 0.60 eV below the conduction-band bottom, and (+2/0) lies 0.13 eV below the conduction-band bottom. At a charge of +1 the search for a trapped electron found one that is bound by 0.53 eV, but its level reached the gap's other edge, where this method can't follow it. The distortion that traps the electron costs 0.42 eV, so that its light would peak at 2.31 eV. With a calculated band mass of 2.7 free-electron masses, a hydrogen-like model would bind the electron at a charge of +3 by roughly 2.7 eV, though it doesn't hold for so tight an orbit.", "These numbers aren't settled, and are only for information. The charges that came out stable are +4, +2, +1 and 0. With the Fermi level at the valence-band top, the formation energy came out at 3.88 eV at a charge of +1 and 6.98 eV or less at 0. A bound isn't a run's energy, but that of the next charge with a weakly bound carrier added. A localised carrier's energy is from an orbital of the distorted cell without it, and moves with its band edge from r²SCAN to HSE06. Counted from the valence-band top, the runs put the level (+2/+1) at 2.74 eV. In mid-gap the formation energy came out at 2.85 eV.", "With the Fermi level at the valence-band top, the formation energy is 11.00 eV at a charge of −1 and 14.05 eV at −2. By these runs those charges are never stable, and in a larger cell the defect may not keep them.", "O₂ is taken as no richer than at 1000 K and 1 bar, and all else is at 0 K. With the Fermi level less than 0.92 eV above the valence-band top its energy is below zero, so it would form until it had pushed the Fermi level back.", "No charge more positive than +4 was calculated, though it may reach one, so a level may be missing, and the formation energy too high. Only the nearest neighbours are listed, so longer bonds may be left out. An element's sites are numbered in the order in which the structure lists them. In such a compound of V, HSE06's gap may be too wide as well as too narrow, and the levels' depths err with it. The edges' error also passes into the formation energies of charged states, and of those with a shallow or localised carrier.", "The remaining notes are on the crystal's structure and ground state.", "The crystal's relaxation moved far from the starting structure.", "The crystal lies 13 meV per atom above another structure of this formula, one from our own calculations in space group P4/n."]}, "run_times": {"this_property": ["Our DFT code, r²SCAN single point, 2 runs (14 atoms): 8 s (48 k-points) and 14 s (224 k-points) on 4 vCPUs (AMD EPYC).", "Our DFT code, r²SCAN single point with band energies (14 atoms, 48 k-points, bands at 97 k-points): 6 s on 16 vCPUs (AMD EPYC).", "Our DFT code, r²SCAN single point with band energies, 3 runs (14 atoms): from 8 s (48 k-points, bands at 8 k-points) to 13 s (120 k-points, bands at 4 k-points) on 4 vCPUs (AMD EPYC), summing to 31 s.", "Our DFT code, HSE06 single point with band energies (14 atoms, 64 k-points, bands at 3 k-points): 50 s on 16 vCPUs (AMD EPYC).", "Our DFT code, r²SCAN DFPT Γ-point phonons, permittivity and Born charges with their ground state (14 atoms, 100 k-points, further k-points of its own for the field's response): 26 s on 16 vCPUs (AMD EPYC).", "pydefect, finite-size charge corrections, 141 runs: 2 to 9 s each on 4 vCPUs, summing to 7.5 min.", "Our DFT code, r²SCAN+rVV10 single point, 8 runs (112 atoms, 1 k-point): from 56 s to 3.4 min (spin-polarised, charged cell) on 4 vCPUs (Intel Xeon), summing to 16 min.", "Our DFT code, r²SCAN+rVV10 single point with band energies, 2 runs (14 atoms, 120 k-points): 16 s (bands at 4 k-points) and 17 s (bands at 18 k-points) on 4 vCPUs (Intel Xeon).", "Its runs, timed or not, include those on the perfect crystal, and any on an element, but not those behind its hull of competing phases."]}}